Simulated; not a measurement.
{"formula": "NH4Zn(HPO4)(H2PO4)", "space_group": "P2_1/c", "property": "orbital make-up of the electronic states", "method": {"name": "r²SCAN+rVV10, with Löwdin's projections of the states", "program": "our DFT code", "known_error": "In our tests on 61 crystals, our DFT code and VASP agreed within 0.05 eV on a centre and 1 point on a share nine times in ten, but another choice of orbitals often changes a share by 10 to 60% of itself, and typically moves a centre by 0.1 eV, or by 0.3 for an early metal's d and 0.7 for a metal's p."}, "notes": ["Our DFT code projects the states on free atoms' orbitals, made orthogonal by Löwdin's method, and our own script averages over energy, so counts and shares are approximate.", "A shell's centre is the mean energy of the middle 80% of its filled states, over all its element's atoms, and its marks are the means around their 10% and 90% points. Its count includes its share of the bonds, so a formally empty shell has one too.", "What a shell has below the lowest energy that is counted, as in the 2s bands of N, O and F, is left out, so its count can be short.", "In our tests against measurement (in arXiv:1505.05245 and arXiv:2007.11150), r²SCAN put the d states of Zn and Cd 1.6 to 3.2 eV too high.", "Energies are from the valence-band top, and states are counted down to −12 eV, or −17 for Zn 3d. A shell may have gaps between its marks, so its centre is a mean and needn't be a level. Weight in a distant band can pull a mark far out, and the centre too.", "The shares of the highest filled and the lowest empty state are means over any states that are degenerate with them. Those within 0.3 eV can differ, since a flatter band nearby can outweigh that state.", "The remaining notes are on the crystal's structure and ground state.", "The gap in r²SCAN+rVV10 is typically 20 to 30% too narrow, by our tests."], "caution": "Some of these results are doubtful; see the notes after them.", "structure": {"cell": {"a": 7.528, "b": 13.106, "c": 8.737, "beta": 121.97}, "sites": [["N", "4e", 0.1763, 0.2482, 0.0472], ["H", "4e", -0.0083, 0.1243, 0.2153], ["H", "4e", 0.0665, 0.1967, 0.9589], ["H", "4e", 0.1048, 0.1909, 0.5667], ["H", "4e", 0.2672, 0.2265, 0.4996], ["H", "4e", 0.2525, 0.5986, 0.6882], ["H", "4e", 0.2727, 0.2146, 0.1701], ["H", "4e", 0.4319, 0.6631, 0.042], ["Zn", "4e", 0.3571, 0.5019, 0.2424], ["P", "4e", 0.1077, 0.5344, 0.8334], ["P", "4e", 0.3924, 0.6704, 0.505], ["O", "4e", 0.0972, 0.0637, 0.684], ["O", "4e", 0.1246, 0.0816, 0.3095], ["O", "4e", 0.1133, 0.5943, 0.6811], ["O", "4e", 0.1621, 0.6951, 0.3931], ["O", "4e", 0.301, 0.563, 0.0157], ["O", "4e", 0.4484, 0.6126, 0.6806], ["O", "4e", 0.4816, 0.612, 0.4096], ["O", "4e", 0.5208, 0.7256, 0.0674]], "relaxed_in": "r²SCAN+rVV10", "starting_structure": "a measured one from the Crystallography Open Database"}, "values": {"filled_shells": {"N 2p": {"electrons_per_atom": 4.2, "centre_eV": -6.73, "lower_mark_eV": -7.0, "upper_mark_eV": -4.6}, "H 1s": {"electrons_per_atom": 0.4, "centre_eV": -7.06, "lower_mark_eV": -8.8, "upper_mark_eV": -5.4}, "Zn 3d": {"electrons_per_atom": 9.9, "centre_eV": -3.69, "lower_mark_eV": -5.4, "upper_mark_eV": -1.5}, "P 3p": {"electrons_per_atom": 1.1, "centre_eV": -5.13, "lower_mark_eV": -7.9, "upper_mark_eV": -2.4}, "O 2p": {"electrons_per_atom": 5.1, "centre_eV": -2.88, "lower_mark_eV": -7.1, "upper_mark_eV": -0.4}}, "shares_within_0.3_eV_of_the_valence_band_top_percent": {"O 2p": 92, "Zn 3d": 6, "the rest": 1}, "shares_within_0.3_eV_of_the_conduction_band_bottom_percent": {"H 1s": 22, "O 2p": 5, "the rest": 73}, "shares_of_the_highest_filled_state_percent": {"O 2p": 92, "Zn 3d": 7, "the rest": 1}, "shares_of_the_lowest_empty_state_percent": {"H 1s": 23, "O 2p": 4, "the rest": 73}}, "ground_state": {"method": "r²SCAN+rVV10", "program": "our DFT code", "energy_above_hull_meV_per_atom": 3, "magnetic_order": "none"}, "notes_on_the_results": {"notes": ["The rest of the states lies in shells that aren't named, such as most elements' outer s, or in no orbital, as between the atoms. At the conduction-band bottom it is so large that the named shells are a poor description. Most metals' empty p shells aren't projected on, so their neighbours' counts and shares take in part of that weight.", "The remaining notes are on the crystal's structure and ground state.", "Its volume ends 7% smaller and its cell's c ends 6% shorter than in the measured structure from which it began. The calculation leaves out thermal and zero-point expansion."]}, "run_times": {"this_property": ["Our DFT code, r²SCAN+rVV10 single point with density of states (76 atoms, 48 k-points, 320-point k-mesh for the density of states): 3.6 min on 16 vCPUs (AMD EPYC)."]}}